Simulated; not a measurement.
{"formula": "CrSn2F6", "space_group": "C2/c", "property": "band gap", "method": {"name": "HSE06, without phonons or spin–orbit coupling, but for the values that name the coupling", "program": "dft", "known_error": "In our tests on 44 magnetic insulators of 3d metals, HSE06 missed the measured gap, mostly an edge of absorption, by 0.7 eV on average, and was usually too wide."}, "notes": ["Excitations within a partly filled d shell can absorb light far below this gap.", "That is with the moments along c, and is only an estimate, since a magnet's band edges may be other states in the two methods.", "The remaining notes are on the crystal's structure and ground state.", "r²SCAN+U+rVV10 can choose the wrong magnetic order, or give one to a crystal that really has none."], "caution": "The crystal's structure or ground state is in some doubt; see the notes after the results.", "structure": {"cell": {"a": 9.343, "b": 11.368, "c": 5.104, "beta": 104.04}, "sites": [["Cr", "4e", 0, 0.0881, 0.25], ["Sn", "8f", 0.1514, 0.3778, 0.0975], ["F", "8f", 0.1121, 0.3264, 0.4668], ["F", "8f", 0.1288, 0.0616, 0.6109], ["F", "8f", 0.1439, 0.1913, 0.0618]], "relaxed_in": "r²SCAN+U+rVV10 (U = 1 eV on Cr)", "starting_structure": "a calculated one from the Alexandria database"}, "values": {"band_gap_eV": 3.15, "gap_type": "direct", "valence_top_at": "Γ", "conduction_bottom_at": "Γ", "least_direct_gap_eV": 3.15, "band_gap_with_spin_orbit_eV": 3.14, "sizes_of_the_largest_moments_within_atomic_spheres_μB": {"Cr": 3.14}}, "ground_state": {"method": "r²SCAN+U+rVV10", "program": "dft", "energy_above_hull_meV_per_atom": 127, "band_gap_eV": 1.8, "band_gap_with_spin_orbit_eV": 1.8, "magnetic_order": "ferromagnetic", "kind_of_order_is_decided_in_this_method": false}, "notes_on_the_results": {"notes": ["Both edges belong to the majority spin.", "The gap with spin–orbit coupling is HSE06's, less the 0.01 eV that the coupling takes from the gap in r²SCAN+U+rVV10 on this structure.", "The remaining notes are on the crystal's structure and ground state.", "The crystal's relaxation moved far from the starting structure.", "The crystal's strongest bonds, judged by their lengths, formed chains before its relaxation, and now form a three-dimensional network.", "The magnetic order is undecided, since the lowest states are too close to rank with confidence.", "The gap depends on the order: in r²SCAN+U+rVV10 and on the same k-points, another state, with opposed spins and no net moment, has a gap that is 0.06 eV wider."]}, "run_times": {"this_property": ["HSE06 single point with band energies (18 atoms, 36 k-points, bands at 9 k-points, spin-polarised): 54 s on 16 vCPUs (AMD EPYC)."]}}